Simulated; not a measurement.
{"formula": "BaSrF4", "space_group": "I4_1/amd", "property": "effective masses", "method": {"name": "r²SCAN without spin–orbit coupling or phonons, as the bare bands' conductivity masses, averaged over each edge's carriers at 300 K", "program": "The DFT code and BoltzTraP2 26.3.1", "known_error": "We have no test on bands as narrow as its holes', whose masses depend strongly on the functional, and whose real carriers often hop as small polarons, while in our tests the electrons' masses of 12 semiconductors were 8% off HSE06's."}, "notes": ["A carrier's mass is the harmonic mean over directions.", "The distance to the next band is the least at one k-point, among the states within 0.1 eV of the edge.", "Values are capped at 50 mₑ. A heavier mass is only rough, and the interpolation's noise can make it far too light.", "Coordinates of k are in the reciprocal axes of the conventional cell.", "The remaining notes are on the crystal's structure and ground state.", "The gap of a halide in r²SCAN is typically 25 to 35% too narrow, by our tests."], "structure": {"origin_choice": 2, "cell": {"a": 6.012, "c": 11.922}, "sites": [["Ba", "4a", 0, 0.75, 0.125], ["Sr", "4b", 0, 0.25, 0.375], ["F", "16f", 0.2665, 0, 0]], "relaxed_in": "r²SCAN", "starting_structure": "a calculated one from the Alexandria database"}, "values": {"electron_mass_mₑ": 0.53, "electron_masses_by_direction_mₑ": {"in the ab plane": 0.53, "along c": 0.52}, "electron_density_of_states_mass_mₑ": 0.52, "effective_density_of_conduction_states_at_300_K_per_cm3": 9.4e+18, "conduction_bottom_at": "Γ", "distance_to_the_next_conduction_band_eV": 0.53, "hole_mass_mₑ": 5.3, "hole_masses_by_direction_mₑ": {"in the ab plane": 3.7, "along c": "over 50"}, "hole_density_of_states_mass_mₑ": 17, "effective_density_of_valence_states_at_300_K_per_cm3": 1.8e+21, "valence_top_at": "zone-boundary point k = (0.5, 0, 0.5)", "distance_to_the_next_valence_band_eV": 0.0}, "ground_state": {"method": "r²SCAN", "program": "dft", "energy_above_hull_meV_per_atom": 14, "magnetic_order": "none"}, "notes_on_the_results": {"notes": ["Holes, whose edge lies at the zone-boundary point k = (0.5, 0, 0.5): 3.66 mₑ in the ab plane and 56 along c, with a harmonic mean of 5.32. Their density-of-states mass, with all bands and valleys, is 17.2 mₑ. At the edge's own wavevector, the next band lies 0.03 eV lower. Among the states within 0.1 eV of the edge, that vertical distance falls to zero."]}, "run_times": {"this_property": ["r²SCAN single point with band energies, 2 runs (12 atoms, 75 k-points): 8 s (bands at 30 k-points) and 8 s (bands at 1 k-point) on 4 vCPUs (AMD EPYC).", "r²SCAN single point with band energies, 4 runs (12 atoms, 75 k-points): from 10 s to 17 s (both of those: bands at 320 k-points) on 16 vCPUs (AMD EPYC), summing to 56 s.", "BoltzTraP2, band interpolation and Boltzmann transport (12 atoms, 13 bands, 431 irreducible k-points): 9 s on 4 vCPUs (AMD EPYC).", "Together these used 17 vCPU-minutes."]}}